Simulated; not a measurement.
{"formula": "Cs2MgSn3Se8", "space_group": "P2_12_12_1", "property": "relaxed structure and ground state", "method": {"name": "r²SCAN+D3", "program": "dft", "in_general": "The crystal is relaxed with density functional theory in a plane-wave PAW code, using r²SCAN+D3, with spin. That is r²SCAN, a meta-GGA functional, with the D3(BJ) correction for dispersion forces. DFT starts from a learned potential's guess (PET-MAD or PET-OMat) where that lies near the starting structure, and from the starting structure too where the guess goes far. A few collinear magnetic orders are tried wherever a moment survives, and the relaxation keeps the starting symmetry unless such an order lowers it. All this is at 0 K, for perfectly ordered crystals, without zero-point energy, spin–orbit coupling or a Hubbard U. D3 adds an attraction between pairs of atoms, whose strength goes by their elements and their numbers of neighbours. It is used with Becke–Johnson damping and without its three-body term. D4 has one, but its pair terms differ too, since they depend on charges and have other fitted numbers. In the binding between layers, chains or molecules, that difference outweighed the triples in about half of 38 crystals that we compared. For some elements the pairs' strength can change abruptly with the number of neighbours, which put steps of up to 75 meV per atom in the energies of their measured crystals as we scaled the cells. Such steps turned up with Cr, Mn, Fe, Co, Ni, Ge, Mo, Tc, Ru, Pd, In, Sn, W, Re, Tl and Pb, though seldom with some of them."}, "notes": ["The dispersion term of r²SCAN+D3 can change abruptly with an atom's number of neighbours. As we scaled measured crystals' cells, this put steps of up to 6 meV per atom in the energies of some with Sn. We didn't check this crystal or its elements' references for such a step. One could make its cell and energy wrong."], "values": {"volume_Å3_per_atom": 33.5, "density_g_per_cm3": 4.53, "formation_energy_eV_per_atom": -0.891, "band_gap_eV": 1.71, "least_direct_gap_eV": 1.71, "magnetic_order": "none"}, "structure": {"cell": {"a": 7.945, "b": 12.74, "c": 18.534}, "sites": [["Cs", "4a", 0.2418, 0.1845, 0.1548], ["Cs", "4a", 0.2486, 0.8739, 0.0527], ["Mg", "4a", 0.0172, 0.998, 0.346], ["Sn", "4a", 0.0047, 0.4823, 0.6522], ["Sn", "4a", 0.2318, 0.4297, 0.9847], ["Sn", "4a", 0.2393, 0.4454, 0.3206], ["Se", "4a", 0.0094, 0.1158, 0.9532], ["Se", "4a", 0.0134, 0.1104, 0.7394], ["Se", "4a", 0.0257, 0.88, 0.2332], ["Se", "4a", 0.0341, 0.8746, 0.4564], ["Se", "4a", 0.2337, 0.6245, 0.1566], ["Se", "4a", 0.2378, 0.6254, 0.9511], ["Se", "4a", 0.2462, 0.8651, 0.8503], ["Se", "4a", 0.2487, 0.6412, 0.3551]], "relaxed_in": "r²SCAN+D3", "starting_structure": "a measured one from the Crystallography Open Database", "before_relaxation": {"space_group": "P2_12_12_1", "cell": {"a": 7.905, "b": 12.766, "c": 18.474}, "sites": [["Cs", "4a", 0.2457, 0.1827, 0.1551], ["Cs", "4a", 0.2492, 0.8699, 0.0535], ["Mg", "4a", 0.0204, 0.9972, 0.3473], ["Sn", "4a", 0.0065, 0.482, 0.6519], ["Sn", "4a", 0.2327, 0.4298, 0.9848], ["Sn", "4a", 0.2371, 0.4483, 0.3198], ["Se", "4a", 0.0085, 0.1151, 0.9523], ["Se", "4a", 0.0126, 0.1069, 0.7389], ["Se", "4a", 0.027, 0.8819, 0.2333], ["Se", "4a", 0.0344, 0.8746, 0.458], ["Se", "4a", 0.2313, 0.6232, 0.1569], ["Se", "4a", 0.2395, 0.6228, 0.9497], ["Se", "4a", 0.2435, 0.8651, 0.8513], ["Se", "4a", 0.2442, 0.6418, 0.3559]]}}, "measured": ["Measured at an unlisted temperature: a = 7.905 Å, b = 12.766 Å and c = 18.474 Å (Morris et al., Chemistry of Materials, 2013; COD 4001811). The relaxed volume is 0.6% larger. In the measured cell, the relaxed fractional coordinates put every atom within 0.06 Å of its measured place."], "notes_on_the_results": {"notes": ["Relaxed Cs₂MgSn₃Se₈: space group P2_12_12_1, 56 atoms in the primitive cell, 33.50 Å³ per atom, 4.53 g/cm³", "Neighbours: Cs1 has 11 Se at 3.68 to 4.51 Å, 1 Cs at 4.39 Å, 4 Sn at 4.44 to 4.70 Å and 2 Mg at 4.49 and 4.62 Å [1 more Se at 5.20 Å]. Cs2 has 9 Se at 3.68 to 4.06 Å. Mg has 4 Se (1 at 2.56, 1 at 2.57 and 2 at 2.58 Å) [MgSe₄ tetrahedron, angles 98 to 116°]. Sn1, Sn2 and Sn3 have 4 Se at 2.47 to 2.59 Å [SnSe₄ tetrahedron, angles 96 to 118°]. Se1 and Se6 have 2 Sn at 2.55 to 2.59 Å (84 to 99° apart) and 3 Cs at 3.68 to 4.26 Å. Se2 has 2 Sn at 2.55 and 2.59 Å (97° apart) and 3 Cs (1 at 3.91, 1 at 3.95 and 1 at 4.51 Å). Se3 has 1 Sn at 2.47 Å, 1 Mg at 2.58 Å and 3 Cs (1 at 3.79, 1 at 3.88 and 1 at 4.48 Å). Se4 has 1 Sn at 2.48 Å, 1 Mg at 2.58 Å and 3 Cs (1 at 3.86, 1 at 4.05 and 1 at 4.15 Å). Se5 has 1 Sn at 2.49 Å, 1 Mg at 2.56 Å and 1 Cs at 3.72 Å. Se7 has 1 Sn at 2.49 Å, 1 Mg at 2.57 Å and 2 Cs at 3.68 and 3.75 Å. Se8 has 2 Sn at 2.57 and 2.58 Å (84° apart) and 2 Cs at 3.94 and 4.09 Å. The shortest Sn–Sn distance is 3.44 Å and Mg–Sn 3.76 Å.", "Formation energy: −0.891 eV per atom, from bcc Cs (space group Im-3m), hcp Mg (space group P6_3/mmc), grey Sn (space group Fd-3m) and trigonal Se (space group P3_121).", "Magnetism: no moments survive from a start with parallel spins.", "Band gap (r²SCAN+D3): 1.71 eV, direct, at Γ."]}, "run_times": {"this_calculation": ["The learned potential PET-MAD, first guess at the structure, which DFT may not use (56 atoms): 27 s on 4 vCPUs (AMD EPYC).", "r²SCAN+D3 single point, 2 runs (56 atoms): 47 s (6 k-points, spin-polarised) and 61 s (24 k-points) on 16 vCPUs (AMD EPYC).", "r²SCAN+D3 relaxation (56 atoms, 6 k-points, 6 steps): 2.0 min on 16 vCPUs (Intel Xeon).", "r²SCAN+D3 single point with band energies, 2 runs (56 atoms, 6 k-points): 80 s (bands at 27 k-points) and 2.2 min (bands at 22 k-points) on 16 vCPUs.", "s-dftd3, D3 dispersion energies at several volumes (56 atoms): 1 s on 4 vCPUs (AMD EPYC).", "Together these used 2.0 vCPU-hours."]}}